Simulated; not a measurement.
{"formula": "ZnBeSe2", "space_group": "P-4m2", "property": "lattice thermal conductivity", "of": {"temperature_K": 300}, "method": {"name": "the phonons' Boltzmann equation with three-phonon, four-phonon and isotope scattering, and wave-like tunnelling between branches, on forces from r²SCAN", "program": "The DFT code, phono3py 4.13 and FourPhonon 1.3, with our own scripts for the force constants", "known_error": "In our test of r²SCAN near 300 K on 44 crystals that are bonded in three dimensions, it lay typically 13% above single crystals' measured values and 50% above polycrystals', and one in ten was off by a factor of 2."}, "notes": ["Zn and Be are ordered here on sites with like surroundings, over which a real sample may mix them at random. The conductivity is the ordered model's. Scattering by disorder is left out, so the disordered alloy's may be several times lower, above all where it mixes unlike masses.", "The conductivity is a mean over directions, for the perfect lattice as it is at 0 K, whether or not that survives to this temperature.", "The force constants were fitted to the forces in 128 randomly displaced supercells, with Born charges found by perturbation theory with r²SCAN.", "The strongest bonds set the cubic forces' share, which says little of a loosely held atom.", "The carriers' medians are weighted by the heat that each mode carries, and that of the free path needn't be the product of the other two. These medians follow whichever modes still carry the heat, so more scattering can raise them.", "Branches are counted from the lowest at each wavevector.", "The phonons' mesh has 3,757 wavevectors, and a listed mode's share of the heat is that of all its equivalent wavevectors together. The modes nearest Γ also stand for the longer waves that the mesh misses, so their shares, and those of the lowest frequencies, depend on the mesh.", "The grains' walls are taken to scatter every phonon. The values by axis within one grain have the bulk crystal's tunnelling.", "Wavevectors q are in the reciprocal axes of the conventional cell.", "The remaining notes are on the crystal's structure and ground state.", "The gap in r²SCAN is typically 20 to 30% too narrow, by our tests."], "values": {"conductivity_W_per_m_K": 22, "conductivity_by_axis_W_per_m_K": {"a": 24, "b": 24, "c": 18}, "isotopically_pure_conductivity_W_per_m_K": 25, "conductivity_in_100_nm_grains_W_per_m_K": 11, "conductivity_by_axis_within_one_100_nm_grain_W_per_m_K": {"a": 12, "b": 12, "c": 7.8}, "frequency_below_which_heat_is_carried_in_100_nm_grains_cm-1": {"50%": 82, "90%": 162}, "percent_of_heat_by_the_lowest_three_branches_in_100_nm_grains": 69, "lattice_thermal_diffusivity_mm2_per_s": 12, "isochoric_heat_capacity_MJ_per_m3_K": 1.84, "heat_carriers": {"median_free_path_nm": 110, "median_speed_km_per_s": 2.4, "median_lifetime_ps": 41, "percent_of_heat_capacity_that_carries_half_the_heat": 2.1}, "frequency_below_which_heat_is_carried_cm-1": {"50%": 60, "90%": 132}, "percent_of_heat_by_frequency_cm-1": {"0 to 20": 10, "20 to 40": 18, "40 to 60": 21, "60 to 80": 18, "80 to 100": 13, "100 to 120": 6, "120 to 140": 4, "140 to 160": 3, "160 to 180": 2, "over 180": 3}, "percent_of_heat_by_branch": {"1": 34, "2": 27, "3": 22, "4": 7, "5": 7, "6": 2, "7 to 12": 2}, "modes_that_carry_the_most_heat": [{"branch": 1, "at": "q = (1/17, 0, 0)", "equivalent_wavevectors": 4, "frequency_cm-1": 12, "speed_km_per_s": 2.3, "lifetime_ps": 1200, "percent_of_heat": 3.1}, {"branch": 3, "at": "q = (1/17, 0, 0)", "equivalent_wavevectors": 4, "frequency_cm-1": 27, "speed_km_per_s": 5.1, "lifetime_ps": 190, "percent_of_heat": 2.4}, {"branch": 1, "at": "q = (1/17, 0, 1/13)", "equivalent_wavevectors": 8, "frequency_cm-1": 18, "speed_km_per_s": 2.5, "lifetime_ps": 450, "percent_of_heat": 2.3}, {"branch": 1, "at": "q = (1/17, 1/17, 1/13)", "equivalent_wavevectors": 8, "frequency_cm-1": 21, "speed_km_per_s": 2.6, "lifetime_ps": 380, "percent_of_heat": 1.9}, {"branch": 3, "at": "q = (0, 0, 1/13)", "equivalent_wavevectors": 2, "frequency_cm-1": 23, "speed_km_per_s": 4.8, "lifetime_ps": 360, "percent_of_heat": 1.8}, {"branch": 2, "at": "q = (1/17, 0, 1/13)", "equivalent_wavevectors": 8, "frequency_cm-1": 19, "speed_km_per_s": 2.8, "lifetime_ps": 250, "percent_of_heat": 1.5}, {"branch": 3, "at": "q = (1/17, 0, 1/13)", "equivalent_wavevectors": 8, "frequency_cm-1": 38, "speed_km_per_s": 5.3, "lifetime_ps": 62, "percent_of_heat": 1.4}, {"branch": 3, "at": "q = (1/17, 1/17, 1/13)", "equivalent_wavevectors": 8, "frequency_cm-1": 44, "speed_km_per_s": 4.9, "lifetime_ps": 76, "percent_of_heat": 1.3}], "heat_capacity_weighted_anharmonic_linewidth_percent_of_frequency": 0.58, "cubic_forces_at_classical_thermal_displacements_percent_of_harmonic": 17, "four_phonon_percent_of_heat_carrying_phonons_scattering": 9, "tunnelling_percent_of_conductivity": 0}, "structure": {"cell": {"a": 3.812, "c": 5.469}, "sites": [["Zn", "1a", 0, 0, 0], ["Be", "1c", 0.5, 0.5, 0.5], ["Se", "2g", 0, 0.5, 0.275]], "relaxed_in": "r²SCAN", "starting_structure": "a calculated one from the Open Quantum Materials Database"}, "ground_state": {"method": "r²SCAN", "program": "dft", "energy_above_hull_meV_per_atom": 27, "magnetic_order": "none"}, "notes_on_the_results": {"notes": ["The conductivity would be 10% higher without four-phonon scattering, and 3% lower in the relaxation-time approximation.", "Our own correction for the longest sound waves, which phono3py's mesh samples poorly, gives 8% of the conductivity.", "By the fitted force constants, the lowest optical mode at Γ is 104 cm⁻¹, moving the atoms mostly perpendicular to c, with 64% of its kinetic energy on Se and 30% on Zn; and the lowest mode of the waves that double the cell, at R, is 65 cm⁻¹, moving the atoms mostly perpendicular to c, with 55% of its kinetic energy on Zn and 45% on Se.", "A separate calculation of its harmonic spectrum, by frozen waves, found no imaginary mode at its own wavevectors."]}, "run_times": {"this_property": ["Drawing of randomly displaced supercells: 2 s on 4 vCPUs (Intel Xeon).", "r²SCAN single point, 124 runs: from 10 s (16 atoms, 18 k-points) to 36 s (32 atoms, 12 k-points) on 4 vCPUs (AMD EPYC), summing to 41 min.", "r²SCAN single point, 8 runs: from 11 s (28 atoms, 20 k-points) to 22 s (32 atoms, 3×3×3 k-mesh) on 16 vCPUs (AMD EPYC), summing to 2.0 min.", "r²SCAN DFPT permittivity and Born charges with their ground state (4 atoms, 108 k-points, further k-points of its own for the field's response): 25 s on 4 vCPUs (AMD EPYC).", "phono3py and FourPhonon, phonon Boltzmann transport with three-phonon scattering and randomly sampled four-phonon processes, after a fit of force constants to given forces (4 atoms, 3,757 three-phonon q-points): 2.6 min on 16 vCPUs (AMD EPYC).", "Together these used 4.0 vCPU-hours."]}}